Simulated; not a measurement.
{"formula": "Co4NiGa5", "space_group": "P4/mmm", "property": "magnetic ground state among collinear orders", "method": {"name": "r²SCAN", "program": "dft", "known_error": "On metals of V to Ni other than oxides and halides in our tests, it told rightly whether a magnet has a net moment or is an antiferromagnet in 82 of 96, made strong magnets' net moments 14% too large on average, and gave moments to 13 of 22 that have no magnetic order. Its competing phases and elements may have used any of our builds. Put on one zero, their energies agreed within 0.13 meV per atom in nine of ten, but about one magnetic run in fifty ended in another state."}, "notes": ["The moments are spins alone, and a site's is that within a sphere whose radius is about 0.4 of its atom's shortest bond.", "A label such as Co1 counts that element's sites, in the structure's order.", "r²SCAN puts the magnetic metals Cr, Fe and Co too low in energy beside many of their compounds, so one that has been made can seem unstable, most of all where that element is among its competing phases.", "Plain r²SCAN's moments in the antiferromagnetic metals that we tested were about right where the measured ones are large, but 1 to 2 μB too high where those are about 2 μB or less. Plain r²SCAN also gives moments, small or large, to many metals that have no magnetic order."], "caution": "Some of these results are doubtful; see the notes after them.", "values": {"magnetic_order": "antiferromagnetic", "kind_of_order_is_decided_in_this_method": true, "net_moment_μB_per_formula_unit": 0.0, "site_moments_μB": {"Co1": [0.88, -0.88], "Co2": [0.75, -0.75], "Ni": [0.09, -0.09]}, "list_of_orders": [{"order": "the ground state's order (spins opposed in none of the Co2–Co2 pairs at 2.83 Å, none of the Co1–Co2 pairs at 2.84 Å, half of the Co1–Co1 pairs at 2.87 Å, half of the Co2–Co2 pairs at 2.87 Å and none of the Co1–Co1 pairs at 5.68 Å)", "energy_meV_per_magnetic_atom": -17.6}, {"order": "spins opposed in all of the Co2–Co2 pairs at 2.83 Å, all of the Co1–Co2 pairs at 2.84 Å, none of the Co1–Co1 pairs at 2.87 Å, none of the Co2–Co2 pairs at 2.87 Å and none of the Co1–Co1 pairs at 5.68 Å", "energy_meV_per_magnetic_atom": -17.5}, {"order": "spins opposed in all of the Co2–Co2 pairs at 2.83 Å, half of the Co1–Co2 pairs at 2.84 Å, none of the Co1–Co1 pairs at 2.87 Å, none of the Co2–Co2 pairs at 2.87 Å and none of the Co1–Co1 pairs at 5.68 Å", "energy_meV_per_magnetic_atom": -13.0}, {"order": "parallel spins (0.7 μB on Co)", "energy_meV_per_magnetic_atom": 0}]}, "structure": {"cell": {"a": 2.862, "c": 14.33}, "sites": [["Co", "2g", 0, 0, 0.1991], ["Co", "2g", 0, 0, 0.3999], ["Ni", "1a", 0, 0, 0], ["Ga", "1d", 0.5, 0.5, 0.5], ["Ga", "2h", 0.5, 0.5, 0.1013], ["Ga", "2h", 0.5, 0.5, 0.3007]], "relaxed_in": "r²SCAN", "starting_structure": "a calculated one from the Alexandria database"}, "ground_state": {"method": "r²SCAN", "program": "dft", "energy_above_hull_meV_per_atom": 16}, "notes_on_the_results": {"notes": ["By their coarse meshes of k-points, the list's energies can be several meV off.", "Spins are opposed in half of the Co1–Co1 pairs at 2.86 Å and in 2/5 of the Co2–Co2 pairs at 2.86 Å. The spins form alternating (100) layers, 2.9 Å apart.", "This is the lowest state found from 25 collinear starts. The list's distances and energies, per Co, are from rougher runs with fewer k-points, on the structure relaxed from parallel spins. With the two compared states relaxed and with the full k-points, this state lies 25 meV per Co below parallel spins. The list leaves out further states, from −11.7 up.", "In its magnetic order, a distortion strains the crystal by up to 1.7%, which is averaged out in the structure that is given."]}}